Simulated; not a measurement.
{"formula": "CrSbF4", "space_group": "Pmn2_1", "property": "refractive index and optical absorption", "method": {"name": "r²SCAN+U by independent particles, moved to HSE06's gap, without excitons, local fields, phonons or spin–orbit coupling", "program": "dft", "known_error": "We have no test on magnets, and in our tests on 54 other crystals with direct gaps over 1.2 eV, it missed the refractive index measured below the gap by 3% on average."}, "notes": ["In a magnet one shift for all transitions is crude, and those within an ion's own shell, which colour many such crystals, are missing. If p, d or f levels of Sb form a band edge, spin–orbit coupling mixes them, which can brighten a weak or forbidden transition, though not one that parity forbids.", "The onsets share the error of HSE06's gap. In our tests on 44 magnetic insulators of 3d metals, HSE06 missed the measured gap, mostly an edge of absorption, by 0.7 eV on average, and was usually too wide.", "The remaining notes are on the crystal's structure and ground state.", "In our tests on five chlorides and bromides, the gap in r²SCAN with a U was up to 1.5 eV too narrow. We have tested no fluoride, whose gap may be several eV too narrow.", "r²SCAN+U can choose the wrong magnetic order, or give one to a crystal that really has none."], "caution": "Some of these results are doubtful; see the notes after them.", "values": {"refractive_index_at_long_wavelengths": 2.08, "electronic_permittivity": 4.32, "refractive_index_at_589_nm": 3.05, "refractive_index_at_589_nm_by_polarisation": {"along a": 1.92, "along b": 3.5, "along c": 3.46}, "birefringence_at_long_wavelengths": 0.53, "birefringence_at_589_nm": 1.58, "abbe_number": null, "onset_of_direct_absorption_at_1_per_μm_eV": 2.17, "onset_above_band_gap_eV": 0.45, "onset_of_direct_absorption_at_10_per_μm_eV": 2.19, "direct_absorption_at_589_nm_per_μm": 0, "efficiency_of_an_ideal_solar_cell_0.5_μm_thick_by_direct_absorption_percent": 14.5}, "structure": {"cell": {"a": 8.06, "b": 3.888, "c": 6.484}, "sites": [["Cr", "2a", 0, 0.0989, 0], ["Sb", "2a", 0, 0.8412, 0.4191], ["F", "2a", 0, 0.1263, 0.676], ["F", "2a", 0, 0.5987, 0.0011], ["F", "4b", 0.2397, 0.0957, 0.9862]], "relaxed_in": "r²SCAN+U (U = 1 eV on Cr)", "starting_structure": "a calculated one from the Alexandria database"}, "ground_state": {"method": "r²SCAN+U", "program": "dft", "energy_above_hull_meV_per_atom": 292, "magnetic_order": "antiferromagnetic"}, "notes_on_the_results": {"notes": ["Every transition is moved up by 0.62 eV, which makes the least direct gap 2.17 eV, as in HSE06. The band gap in HSE06 is 1.72 eV, and without phonons nothing is absorbed between the two.", "The transition across r²SCAN+U's least direct gap is weak: its Kane energy 2|p|²/m is 0.74 eV, as a mean over polarisations (0.03 along a, 2.1 along b and 0.05 along c). Several states lie at each end, and the Kane energy is summed over those at one end. The first transition at that point whose mean Kane energy is 1 eV or more lies 0.48 eV higher. But absorption is strong just above that gap, so the transition across the least direct gap doesn't describe the edge.", "The polarisations' onsets lie close together: their spread, from where one reaches 1 per μm to where all do, is 0.02 eV.", "Up to 9 eV, the mean ε₂, smoothed by 0.1 eV, has 5 peaks, of which the lowest in energy and the most prominent are 8.0 at 2.3 eV, 4.6 at 2.9 eV, 2.0 at 4.4 eV and 2.8 at 7.5 eV.", "The mean index doesn't rise from 656 nm to 486, where it is 2.53 and 1.55, so it has no Abbe number.", "Sunlight (AM1.5G) offers 22.0 mA/cm² above the band gap of 1.72 eV, of which a film 500 nm thick on a mirror, with no reflection at its front, absorbs 11.2 by direct transitions. With only the radiative loss of a perfect absorber with that gap, a film's efficiency would be 14.5%. With so indirect a gap a real film also absorbs with a phonon's help, as silicon does, and could be far more efficient.", "Spin–orbit coupling, which is left out, narrows the band gap by an estimated 0.07 eV, and may move the onsets by as much. The absorption at 589 nm could then be much stronger.", "The remaining notes are on the crystal's structure and ground state.", "Started from a learned potential's guess instead, DFT relaxes the crystal into another form, with space group Pnnm and 16.69 Å³ per atom, which is 6 meV per atom lower, and which the energy above the hull doesn't count."]}, "run_times": {"this_property": ["HSE06 single point (24 atoms, 16 k-points, spin-polarised): 47 s on 16 vCPUs (AMD EPYC).", "r²SCAN+U single point with independent-particle optics (24 atoms, 96 k-points, 48-point k-mesh for the optics, 216 bands, k·p interpolation between the k-points, spin-polarised): 1.7 min on 16 vCPUs (AMD EPYC).", "r²SCAN+U single point with independent-particle optics (24 atoms, 96 k-points, 1 k-point for the optics, 57 empty bands, spin-polarised): 95 s on 16 vCPUs (AMD EPYC).", "Together these used 66 vCPU-minutes."]}}